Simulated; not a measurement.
{"formula": "LaY3S6", "space_group": "P2_1/m", "property": "relaxed structure and formation energy", "method": {"name": "r²SCAN", "program": "dft", "known_error": "On compounds other than oxides and halides in our tests, it missed measured formation enthalpies by 0.06 eV per atom and volumes by 1.6% on average. Its competing phases and elements may have used one too. Put on one zero, their energies agreed within 0.13 meV per atom in nine of ten, but about one magnetic run in fifty ended in another state."}, "notes": ["A learned potential took the relaxation's first steps, and DFT finished it. No distortion of lower symmetry was looked for, except any that an order of spins or orbitals brings, so the crystal may be unstable against one.", "The hull is built from a list of measured and predicted phases of these elements, in the same method. Most of those were relaxed by a learned potential and then loosely by DFT, which in a few left the potential's cell as it was.", "In our tests the cohesive energies of 22 transition metals missed by 0.4 eV per atom on average, and a compound carries its elements' errors in proportion.", "A label such as Y1 counts that element's sites, in the structure's order.", "The formation energy is relative to double hcp La, hcp Y (ferromagnetic in r²SCAN, unlike the real metal; the moments lower that metal by about 40 meV per Y atom) and orthorhombic S₈.", "Our list of phases has no other structure of this formula, so none was compared.", "The gap in r²SCAN is typically 20 to 30% too narrow, by our tests."], "structure": {"cell": {"a": 11.122, "b": 4.021, "c": 11.392, "beta": 108.75}, "sites": [["La", "2e", 0.0506, 0.25, 0.1949], ["Y", "2e", 0.1614, 0.25, 0.5876], ["Y", "2e", 0.4439, 0.25, 0.333], ["Y", "2e", 0.6794, 0.25, 0.0016], ["S", "2e", 0.1196, 0.25, 0.9628], ["S", "2e", 0.3938, 0.25, 0.5571], ["S", "2e", 0.4776, 0.25, 0.1109], ["S", "2e", 0.7315, 0.25, 0.7709], ["S", "2e", 0.8031, 0.25, 0.2514], ["S", "2e", 0.9179, 0.25, 0.5925]], "relaxed_in": "r²SCAN", "before_relaxation": {"source": "a calculated one from the Materials Project", "space_group": "P2_1/m", "cell": {"a": 11.122, "b": 4.02, "c": 11.39, "beta": 108.77}, "sites": [["La", "2e", 0.0507, 0.25, 0.1949], ["Y", "2e", 0.1614, 0.25, 0.5878], ["Y", "2e", 0.444, 0.25, 0.3332], ["Y", "2e", 0.6794, 0.25, 0.0014], ["S", "2e", 0.1195, 0.25, 0.963], ["S", "2e", 0.3935, 0.25, 0.5569], ["S", "2e", 0.4779, 0.25, 0.1112], ["S", "2e", 0.7313, 0.25, 0.7706], ["S", "2e", 0.8032, 0.25, 0.2512], ["S", "2e", 0.9178, 0.25, 0.5925]]}}, "values": {"formation_energy_eV_per_atom": -2.453, "energy_above_hull_meV_per_atom": 0, "cohesive_energy_eV_per_atom": 5.86, "band_gap_eV": 1.42, "gap_is_direct": true, "least_direct_gap_eV": 1.42, "density_g_per_cm3": 4.12, "volume_Å3_per_atom": 24.13, "magnetic_order": "none", "dimensions_of_bonding": 3, "is_polar": false, "nearest_neighbours_Å": {"Y–S": 2.66, "La–S": 2.94}, "neighbours": {"La": "8 S at 2.94 to 3.08 Å", "Y1 and Y2": "6 S at 2.66 to 2.80 Å [YS₆ octahedron, angles 83 to 99°]", "Y3": "7 S at 2.70 to 2.94 Å", "S1": "2 Y at 2.94 Å and 3 La (2 at 2.94 and 1 at 2.98 Å)", "S2 and S3": "4 Y at 2.67 to 2.90 Å", "S4": "3 Y (2 at 2.79 and 1 at 2.87 Å) and 2 La at 3.08 Å", "S5": "3 Y (2 at 2.66 and 1 at 2.73 Å) and 1 La at 3.02 Å", "S6": "3 Y (1 at 2.73 and 2 at 2.80 Å) and 2 La at 3.08 Å"}, "lowest_mixture_of_other_formulas": [{"formula": "Y2S3", "space_group": "Ia-3", "share_of_atoms": 0.5, "formation_energy_eV_per_atom": -2.408, "structure_is_by_analogy": true}, {"formula": "LaYS3", "space_group": "P2_1/m", "share_of_atoms": 0.5, "formation_energy_eV_per_atom": -2.476, "structure_is_from": "the Materials Project"}], "energy_above_that_mixture_meV_per_atom": -11}, "notes_on_the_results": {"notes": ["Through its 8 S, La shares faces with 2 La and 1 Y, edges with 2 La and 6 Y, and corners with 6 Y. Through its 6 S, Y1 shares edges with 3 La and 4 Y, and corners with 2 La and 5 Y (Y–S–Y 117 to 129°). Through its 6 S, Y2 shares edges with 1 La and 6 Y, and corners with 2 La and 4 Y (Y–S–Y 117 to 140°). Through its 7 S, Y3 shares a face with 1 La, edges with 2 La and 6 Y, and corners with 2 La and 3 Y.", "The Y₂S₃ in the mixture lies 9 meV per atom below a measured form, which is in space group P2_1/m (COD 4030479).", "The relaxed crystal is itself among the listed phases, one from the Materials Project, and the Materials Project or the COD lists a sample in its space group.", "No moments survive from a start with parallel spins.", "The band gap is direct, at Γ."]}, "run_times": {"relaxation_and_ground_state": ["r²SCAN single point (20 atoms, 20 k-points, spin-polarised): 45 s on 4 vCPUs (Intel Xeon).", "r²SCAN single point (20 atoms, 84 k-points): 10 s on 16 vCPUs (AMD EPYC).", "r²SCAN relaxation (20 atoms, 20 k-points, 6 steps): 15 s on 16 vCPUs (AMD EPYC).", "r²SCAN single point with band energies (20 atoms, 20 k-points, bands at 57 k-points): 13 s on 16 vCPUs (AMD EPYC).", "r²SCAN single point with band energies (20 atoms, 20 k-points, bands at 5 k-points): 29 s on 4 vCPUs (Intel Xeon).", "Together these used 15 vCPU-minutes."]}}